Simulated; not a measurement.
{"formula": "Ba3CeMn2O9", "space_group": "P-3m1", "property": "effective masses", "method": {"name": "r²SCAN+U without spin–orbit coupling or phonons, as the bare bands' conductivity masses, averaged over each edge's carriers at 300 K", "program": "The DFT code and BoltzTraP2 26.3.1"}, "notes": ["A carrier's mass is the harmonic mean over directions.", "The distance to the next band is the least at one k-point, among the states within 0.1 eV of the edge.", "The moments are held in their order, which a real crystal may have lost at 300 K. Another order, even of nearly the same energy, can halve or double a heavy mass.", "These masses can depend strongly on the U, and with the same U two codes differed by a quarter in one of our tests. Real carriers in such a crystal may hop as small polarons, which are left out.", "The remaining notes are on the crystal's structure and ground state.", "In our tests on oxides, the gap in r²SCAN with a U missed measured ones by 0.5 eV on average, and was about as often too wide as too narrow.", "r²SCAN+U can choose the wrong magnetic order, or give one to a crystal that really has none."], "caution": "Some of these results are doubtful; see the notes after them.", "values": {"electron_mass_mₑ": 7.4, "electron_masses_by_direction_mₑ": {"in the ab plane": 6.3, "along c": 11}, "electron_density_of_states_mass_mₑ": 9.9, "effective_density_of_conduction_states_at_300_K_per_cm3": 7.8e+20, "conduction_bottom_at": "A", "distance_to_the_next_conduction_band_of_its_spin_eV": 0.0, "hole_mass_mₑ": 3.2, "hole_masses_by_direction_mₑ": {"in the ab plane": 2.5, "along c": 6.5}, "hole_density_of_states_mass_mₑ": 5.4, "effective_density_of_valence_states_at_300_K_per_cm3": 3.1e+20, "valence_top_at": "A", "distance_to_the_next_valence_band_of_its_spin_eV": 0.01}, "structure": {"cell": {"a": 5.733, "c": 7.106}, "sites": [["Ba", "1a", 0, 0, 0], ["Ba", "2d", "1/3", "2/3", 0.3122], ["Ce", "1b", 0, 0, 0.5], ["Mn", "2d", "1/3", "2/3", 0.8425], ["O", "3e", 0.5, 0, 0], ["O", "6i", 0.1791, 0.8209, 0.6855]], "relaxed_in": "r²SCAN+U (U = 1 eV on Ce and 1.7 eV on Mn)", "starting_structure": "a calculated one from the Alexandria database"}, "ground_state": {"method": "r²SCAN+U", "program": "dft", "energy_above_hull_meV_per_atom": 67, "magnetic_order": "antiferromagnetic"}, "notes_on_the_results": {"notes": ["Two bands of one spin meet at the conduction bottom, to within 5 meV.", "The conduction band may be cerium's 4f, which r²SCAN misplaces.", "The remaining notes are on the crystal's structure and ground state.", "Another structure of this formula, one built by analogy with a form of Ba₃ErMn₂O₉, in space group P6_3/mmc, lies 66 meV per atom below the crystal."], "on_the_method": {"known_error": "We have no test on magnets or on bands as narrow as its electrons' and holes', whose masses depend strongly on the functional and the U, and whose real carriers often hop as small polarons."}}, "run_times": {"this_property": ["r²SCAN+U single point with band energies, 5 runs (15 atoms, 243 k-points, spin-polarised): from 35 s (bands at 38 k-points) to 1.7 min (bands at 320 k-points) on 16 vCPUs, summing to 6.0 min.", "BoltzTraP2, band interpolation and Boltzmann transport (15 atoms, 20 bands, 489 irreducible k-points): 7 s on 4 vCPUs (AMD EPYC).", "Together these used 96 vCPU-minutes."]}}